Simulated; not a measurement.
{"formula": "Ti6Rh2N", "space_group": "P2_1/c", "property": "relaxed structure and formation energy", "method": {"name": "r²SCAN", "program": "dft", "known_error": "On alloys and other crystals with few anions or none in our tests, it missed measured formation enthalpies by 0.05 eV per atom and volumes by 1.5% on average. Its competing phases and elements may have used any of our builds. Put on one zero, their energies agreed within 0.13 meV per atom in nine of ten, but about one magnetic run in fifty ended in another state."}, "notes": ["DFT took every step of the relaxation. No distortion of lower symmetry was looked for, except any that an order of spins or orbitals brings, so the crystal may be unstable against one.", "The hull is built from a list of measured and predicted phases of these elements, in the same method. Most of those were relaxed by a learned potential and then loosely by DFT, which in a few left the potential's cell as it was.", "In our tests the cohesive energies of 22 transition metals missed by 0.4 eV per atom on average, and a compound carries its elements' errors in proportion.", "The states at the Fermi level are averaged over about 0.1 eV.", "A label such as Ti1 counts that element's sites, in the structure's order.", "The formation energy is relative to ω-Ti (lower in r²SCAN than its usual form), fcc Rh and N₂ molecules.", "Our list of phases has no other structure of this formula, so none was compared."], "caution": "Some of these results are doubtful; see the notes after them.", "values": {"formation_energy_eV_per_atom": -0.81, "energy_above_hull_meV_per_atom": 120, "cohesive_energy_eV_per_atom": 5.67, "band_gap_eV": 0.0, "states_at_fermi_level_per_eV_per_atom": 0.85, "unenhanced_sommerfeld_coefficient_mJ_per_K2_per_mol_of_atoms": 2.01, "density_g_per_cm3": 6.29, "volume_Å3_per_atom": 14.86, "magnetic_order": "none", "dimensions_of_bonding": 3, "is_polar": false, "nearest_neighbours_Å": {"Ti–N": 2.04, "Ti–Rh": 2.43}, "neighbours": {"Ti1": "1 N at 2.06 Å, 4 Rh (1 at 2.43 and 3 at 2.84 to 3.32 Å) and 8 Ti at 2.88 to 2.97 Å", "Ti2": "1 N at 2.04 Å, 4 Rh (2 at 2.58 to 2.69 and 2 at 3.06 to 3.20 Å) and 9 Ti (8 at 2.84 to 2.97 and 1 at 3.37 Å)", "Ti3": "1 N at 2.05 Å, 4 Rh at 2.56 to 3.24 Å and 9 Ti (8 at 2.84 to 2.97 and 1 at 3.37 Å)", "Rh": "12 Ti at 2.43 to 3.32 Å", "N": "6 Ti (2 at 2.04, 2 at 2.05 and 2 at 2.06 Å) [NTi₆ octahedron]"}, "lowest_mixture_of_other_formulas": [{"formula": "Ti2Rh", "space_group": "I4/mmm", "share_of_atoms": 0.667, "formation_energy_eV_per_atom": -0.667, "structure_is_from": "the Materials Project"}, {"formula": "Ti2N", "space_group": "P4_2/mnm", "share_of_atoms": 0.333, "formation_energy_eV_per_atom": -1.458, "structure_is_from": "the Materials Project"}], "energy_above_that_mixture_meV_per_atom": 120}, "structure": {"cell": {"a": 5.749, "b": 5.738, "c": 9.926, "beta": 125.21}, "sites": [["Ti", "4e", 0.1704, 0.0043, 0.2483], ["Ti", "4e", 0.2767, 0.739, 0.0428], ["Ti", "4e", 0.3054, 0.2338, 0.0413], ["Rh", "4e", 0.2534, 0.0073, 0.7523], ["N", "2a", 0, 0, 0]], "relaxed_in": "r²SCAN", "before_relaxation": {"source": "a guess, made by putting other elements into a known structure and scaling its cell", "space_group": "P2_1/c", "cell": {"a": 5.486, "b": 5.958, "c": 9.954, "beta": 121.83}, "sites": [["Ti", "4e", 0.1025, 0.0314, 0.2416], ["Ti", "4e", 0.2383, 0.6849, 0.0615], ["Ti", "4e", 0.3804, 0.1817, 0.0646], ["Rh", "4e", 0.3154, 0.1044, 0.7554], ["N", "2a", 0, 0, 0]]}}, "notes_on_the_results": {"notes": ["The crystal's relaxation moved far from the starting structure.", "No lower state came from starting with parallel or opposed spins."]}, "run_times": {"relaxation_and_ground_state": ["The learned potential PET-MAD, first guess at the structure, which DFT may not use (18 atoms): 15 s on 4 vCPUs (Intel Xeon).", "r²SCAN single point, 4 runs (18 atoms): from 30 s (108 k-points, light settings) to 79 s (36 k-points, spin-polarised) on 4 vCPUs (Intel Xeon), summing to 3.5 min.", "r²SCAN single point, 38 runs (18 atoms, 108 k-points, spin-polarised, light settings): 11 to 79 s each on 16 vCPUs, summing to 14 min.", "r²SCAN relaxation, 6 runs (18 atoms): from 27 s (350 k-points, 5 steps) to 38 s (150 k-points, 10 steps) on 16 vCPUs, summing to 3.1 min.", "r²SCAN single point with band energies (18 atoms, 200 k-points, bands at 226 k-points): 22 s on 16 vCPUs (AMD EPYC).", "Together these used 5.0 vCPU-hours."]}}